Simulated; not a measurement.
{"material": "amorphous La₀.₇Nb₀.₃O₁.₈ on monolayer MoS₂", "family": "amorphous insulators on monolayer channels", "design": {"channel": "MoS2", "host": "La", "guest": "Nb", "share": 0.3, "nitrogen": 0}, "what": "one periodic stack of amorphous La₀.₇Nb₀.₃O₁.₈ and monolayer MoS₂, with two interfaces", "formula": "La25Mo12Nb11H8O69S24", "method": "A stack is periodic, with one perfect trigonal prismatic sheet of 12 formula units between the two faces of a film of the insulator. The film was melted and quenched alone by the learned potential PET-MAD, with every mass set to 25 u, and four hydrogens on each face, which extra anions balance (two H₂O in an oxide). Restraints kept it within 21 Å, the anions apart, and each hydrogen on an anion near its face. That potential, with D3's dispersion, laid the sheet on the film and set the stack's height. Then r²SCAN+rVV10 relaxed its atoms for up to about eight steps at Γ, and r²SCAN at one other k-point lined up the sheet and the film's middle by the potentials at their atoms. The insulator's edges are medians over 6 cells of the glass alone, which PET-MAD quenched and r²SCAN relaxed. They are from PBE0 with 1/ε∞ of exact exchange, in one snapshot of PET-MAD's zero-point and 300 K vibrations. The sheet is cut from the 2H crystal, as r²SCAN+rVV10 relaxes that. Its edges are the free sheet's in HSE06, each moved as spin–orbit coupling moves r²SCAN's. The code is our DFT code, but for the crystal, the spin–orbit shifts and the glass's ε∞, which are VASP's.", "check_against_measurements": {"summary": "This method failed its check, against 20 barriers for holes by photoemission on MoS₂ and WS₂ of one or more layers. A change of insulator was 1.31 eV off (root mean square), where 0.5 was allowed and predicting no change gives 1.28. The values were 1.0 eV off, and the worst, one each of TiO₂ and ZnO, 2.5 eV. Three changes of channel on silica were 0.95 eV off, against 0.57. Six conduction edges by internal photoemission were from 0.4 eV too low to 1.4 eV too high. These figures are from before hydrogen was tethered to the anions in the melt. The channel's gap, which the barrier for electrons subtracts, is unchecked, as are the density, the permittivity and the bonds.", "properties": {}}, "caveats": ["The barriers rest on the dipoles of the film's faces, which the potential and the assumed amount of hydrogen set, and the standard errors leave that out. The potential feels no long-range field, and nothing keeps a film unpolarised. So a stack's barriers are for the film's middle, between faces whose own can differ by 2 eV. An insulator that is grown on a sheet may meet it quite differently, and its screening of the sheet's gap isn't included.", "A stack has a gap if r²SCAN gives it over 0.3 eV at its one k-point. The others are averaged in, and the mean is unsound if they are the majority.", "By our own rule, a cell is partly crystallised if its cations' strongest Bragg peak is over half a perfect crystal's. Glassy ones have 0.15 to 0.4 of it, and some lie between.", "The hybrid's gaps of these glasses can miss those of real films by about 2 eV either way. Silica's is 9.9 eV against a measured 8.9 (Afanas'ev and Stesmans, 2000).", "The quick quench leaves defects in some films, such as molecules of water, or silicon with under four anions."], "this_stack": {"electron_barrier_ev": 3.472, "hole_barrier_ev": -0.181, "r2scan_gap_at_one_k_point_ev": 0.724}, "mean_of_all_stacks": {"electron_barrier_ev": 3.017, "hole_barrier_ev": 0.274, "percent_with_a_gap": 100.0}, "partly_crystallised": false, "strongest_bragg_peak_of_the_cations": 0.294, "closest_pair_across_without_hydrogen": {"atoms": "S–O", "angstrom": 3.08}, "hydrogens_on_no_anion": 0, "oxygens_with_two_or_more_hydrogens": 1, "quench_ps": 16.2, "structure_from_learned_potential": {"lattice_angstrom": [[11.0, 0.0, 0.0], [-5.5, 9.526, 0.0], [0.0, 0.0, 24.736]], "sites_fractional": [["Mo", 0.1637, 0.66, 0.0497], ["S", 0.8319, 0.3279, 0.9872], ["S", 0.8302, 0.3268, 0.1125], ["Mo", 0.3324, 0.9969, 0.0499], ["S", 0.9967, 0.6616, 0.9883], ["S", 0.997, 0.6599, 0.1131], ["Mo", 0.164, 0.1626, 0.05], ["S", 0.8303, 0.8267, 0.9873], ["S", 0.8287, 0.827, 0.1135], ["Mo", 0.3304, 0.4937, 0.0494], ["S", 0.9966, 0.1604, 0.9871], ["S", 0.9971, 0.1615, 0.1125], ["Mo", 0.4985, 0.8278, 0.0491], ["S", 0.1627, 0.4931, 0.9865], ["S", 0.1639, 0.4936, 0.1125], ["Mo", 0.4973, 0.3271, 0.049], ["S", 0.1616, 0.9932, 0.9894], ["S", 0.1642, 0.996, 0.1128], ["Mo", 0.6641, 0.6607, 0.0497], ["S", 0.3295, 0.3267, 0.9862], ["S", 0.331, 0.328, 0.1124], ["Mo", 0.8299, 0.9932, 0.0498], ["S", 0.4974, 0.6602, 0.9865], ["S", 0.4975, 0.6607, 0.1124], ["Mo", 0.6636, 0.1609, 0.0493], ["S", 0.3311, 0.8294, 0.9875], ["S", 0.3311, 0.8293, 0.111], ["Mo", 0.8298, 0.4931, 0.05], ["S", 0.4972, 0.1605, 0.9861], ["S", 0.4983, 0.1624, 0.1124], ["Mo", 0.9946, 0.8265, 0.051], ["S", 0.6652, 0.4948, 0.9864], ["S", 0.6632, 0.4937, 0.1122], ["Mo", 0.997, 0.3274, 0.0498], ["S", 0.6649, 0.9949, 0.9863], ["S", 0.6636, 0.9948, 0.1123], ["La", 0.4731, 0.5625, 0.4324], ["O", 0.1222, 0.1926, 0.848], ["La", 0.7578, 0.5006, 0.3662], ["O", 0.714, 0.6101, 0.454], ["O", 0.0232, 0.1151, 0.3103], ["O", 0.564, 0.0035, 0.4631], ["O", 0.2569, 0.2682, 0.5841], ["Nb", 0.1424, 0.1845, 0.7654], ["La", 0.9888, 0.5798, 0.8639], ["La", 0.6597, 0.4298, 0.5184], ["Nb", 0.6662, 0.8367, 0.8204], ["O", 0.0027, 0.8307, 0.6442], ["O", 0.7179, 0.6817, 0.3038], ["O", 0.813, 0.9343, 0.8692], ["La", 0.8231, 0.208, 0.3077], ["O", 0.3098, 0.073, 0.6367], ["O", 0.3924, 0.4602, 0.6598], ["O", 0.4701, 0.0202, 0.7171], ["O", 0.8037, 0.6381, 0.5742], ["La", 0.8906, 0.1744, 0.8556], ["O", 0.0464, 0.4123, 0.8348], ["O", 0.7528, 0.9443, 0.2832], ["O", 0.9439, 0.8713, 0.3807], ["O", 0.0531, 0.3715, 0.3563], ["O", 0.4206, 0.7219, 0.5105], ["La", 0.9469, 0.772, 0.7366], ["La", 0.7253, 0.4058, 0.6673], ["O", 0.9468, 0.5746, 0.6883], ["La", 0.6455, 0.9391, 0.5464], ["O", 0.4322, 0.4477, 0.5156], ["O", 0.6845, 0.2704, 0.3498], ["O", 0.5024, 0.6943, 0.8495], ["O", 0.4996, 0.3843, 0.3846], ["O", 0.7608, 0.328, 0.8604], ["Nb", 0.2777, 0.2331, 0.506], ["O", 0.8394, 0.8973, 0.5668], ["O", 0.853, 0.4138, 0.5852], ["La", 0.2462, 0.2736, 0.3498], ["O", 0.7122, 0.6155, 0.6841], ["O", 0.2828, 0.5744, 0.7641], ["O", 0.9197, 0.1839, 0.6376], ["La", 0.3295, 0.5311, 0.5797], ["O", 0.0071, 0.8633, 0.2732], ["La", 0.504, 0.5748, 0.7375], ["O", 0.2672, 0.7852, 0.6728], ["O", 0.1022, 0.3813, 0.5322], ["La", 0.0491, 0.05, 0.614], ["O", 0.5955, 0.7734, 0.3852], ["Nb", 0.1799, 0.5671, 0.3627], ["O", 0.738, 0.7305, 0.7878], ["La", 0.2742, 0.4731, 0.8527], ["O", 0.8354, 0.1875, 0.5304], ["O", 0.3141, 0.8643, 0.5641], ["O", 0.0686, 0.6644, 0.7819], ["O", 0.5651, 0.98, 0.3488], ["La", 0.2145, 0.0357, 0.8676], ["O", 0.2383, 0.6797, 0.8713], ["O", 0.5791, 0.7208, 0.6074], ["Nb", 0.2813, 0.7763, 0.4928], ["O", 0.3523, 0.7091, 0.2205], ["Nb", 0.384, 0.2848, 0.6524], ["O", 0.0317, 0.6108, 0.377], ["O", 0.2783, 0.8854, 0.4361], ["La", 0.9499, 0.3346, 0.453], ["O", 0.9974, 0.8051, 0.8653], ["O", 0.5631, 0.8127, 0.7465], ["La", 0.8953, 0.8282, 0.4792], ["La", 0.0493, 0.4568, 0.7304], ["O", 0.1872, 0.1918, 0.6894], ["La", 0.5224, 0.7611, 0.2992], ["O", 0.4418, 0.2705, 0.8584], ["O", 0.9716, 0.1841, 0.7584], ["La", 0.7294, 0.0462, 0.7059], ["O", 0.743, 0.9021, 0.469], ["O", 0.1324, 0.0097, 0.7756], ["O", 0.6828, 0.0303, 0.8074], ["O", 0.3414, 0.5314, 0.3424], ["La", 0.1539, 0.8537, 0.3461], ["O", 0.4242, 0.2033, 0.491], ["O", 0.3073, 0.3551, 0.7776], ["Nb", 0.9044, 0.921, 0.3114], ["La", 0.5617, 0.1934, 0.7941], ["O", 0.8252, 0.9015, 0.6759], ["La", 0.3346, 0.8036, 0.7745], ["O", 0.1185, 0.0523, 0.517], ["O", 0.5341, 0.3316, 0.6056], ["O", 0.0972, 0.6545, 0.5099], ["O", 0.1089, 0.4786, 0.6304], ["O", 0.2444, 0.6006, 0.4333], ["O", 0.8312, 0.1264, 0.3962], ["O", 0.8608, 0.4402, 0.2807], ["O", 0.7714, 0.3791, 0.4518], ["La", 0.4887, 0.1504, 0.4024], ["O", 0.77, 0.2806, 0.7321], ["Nb", 0.9567, 0.3188, 0.5849], ["O", 0.2675, 0.7269, 0.3151], ["Nb", 0.3928, 0.9621, 0.6461], ["O", 0.2232, 0.288, 0.4423], ["Nb", 0.756, 0.7473, 0.6233], ["La", 0.0565, 0.6737, 0.6054], ["O", 0.4966, 0.3112, 0.7147], ["O", 0.2916, 0.0901, 0.3515], ["O", 0.5797, 0.02, 0.624], ["Nb", 0.66, 0.9623, 0.4113], ["O", 0.3742, 0.9939, 0.8299], ["H", 0.3441, 0.7496, 0.1868], ["H", 0.7368, 0.6565, 0.2687], ["H", 0.2872, 0.7123, 0.2473], ["H", 0.9277, 0.508, 0.256], ["H", 0.2992, 0.7438, 0.8986], ["H", 0.9216, 0.8247, 0.8721], ["H", 0.7139, 0.3148, 0.8947], ["H", 0.4902, 0.3188, 0.8908]]}, "structure_after_r2scan": {"lattice_angstrom": [[11.0, 0.0, 0.0], [-5.5, 9.526, 0.0], [0.0, 0.0, 24.736]], "sites_fractional": [["Mo", 0.1856, 0.6467, 0.0539], ["S", 0.8527, 0.313, 0.9907], ["S", 0.8524, 0.3132, 0.1174], ["Mo", 0.3534, 0.9822, 0.0544], ["S", 0.0189, 0.6475, 0.9917], ["S", 0.0187, 0.646, 0.1176], ["Mo", 0.1854, 0.1478, 0.0542], ["S", 0.8521, 0.8137, 0.9913], ["S", 0.8515, 0.8132, 0.118], ["Mo", 0.3526, 0.4806, 0.054], ["S", 0.0176, 0.1459, 0.9908], ["S", 0.0186, 0.1469, 0.1175], ["Mo", 0.52, 0.814, 0.0538], ["S", 0.1854, 0.48, 0.9906], ["S", 0.1849, 0.4792, 0.1168], ["Mo", 0.5192, 0.3137, 0.0537], ["S", 0.185, 0.9797, 0.9923], ["S", 0.1855, 0.9812, 0.1176], ["Mo", 0.686, 0.6472, 0.0542], ["S", 0.3521, 0.3139, 0.9906], ["S", 0.3527, 0.3142, 0.1171], ["Mo", 0.8518, 0.9797, 0.0544], ["S", 0.5198, 0.6473, 0.9907], ["S", 0.5192, 0.6471, 0.1173], ["Mo", 0.6856, 0.1468, 0.0541], ["S", 0.3533, 0.8151, 0.9913], ["S", 0.3529, 0.8151, 0.1161], ["Mo", 0.8522, 0.4796, 0.0542], ["S", 0.5196, 0.1473, 0.9906], ["S", 0.5199, 0.1484, 0.1174], ["Mo", 0.0177, 0.8132, 0.0548], ["S", 0.6862, 0.4807, 0.9906], ["S", 0.6857, 0.4799, 0.1172], ["Mo", 0.0187, 0.313, 0.054], ["S", 0.6862, 0.9805, 0.9907], ["S", 0.6854, 0.9802, 0.1174], ["La", 0.4644, 0.5728, 0.4322], ["O", 0.1154, 0.1992, 0.8508], ["La", 0.7517, 0.521, 0.37], ["O", 0.7113, 0.62, 0.4526], ["O", 0.016, 0.1221, 0.3096], ["O", 0.5506, 0.0044, 0.4616], ["O", 0.2507, 0.2733, 0.5838], ["Nb", 0.1421, 0.1933, 0.7662], ["La", 0.9721, 0.5862, 0.8607], ["La", 0.6502, 0.4352, 0.5162], ["Nb", 0.6534, 0.8358, 0.8219], ["O", 0.9918, 0.8349, 0.6406], ["O", 0.7139, 0.6935, 0.3011], ["O", 0.7973, 0.9366, 0.8727], ["La", 0.8226, 0.2146, 0.3058], ["O", 0.3002, 0.0764, 0.6375], ["O", 0.3887, 0.4658, 0.6584], ["O", 0.4627, 0.019, 0.7153], ["O", 0.7925, 0.6427, 0.5729], ["La", 0.8822, 0.179, 0.8523], ["O", 0.0316, 0.4197, 0.8367], ["O", 0.7503, 0.9547, 0.2779], ["O", 0.9386, 0.8739, 0.3778], ["O", 0.0508, 0.3788, 0.3564], ["O", 0.4122, 0.7245, 0.5083], ["La", 0.9331, 0.7761, 0.7318], ["La", 0.716, 0.4081, 0.6649], ["O", 0.9376, 0.5787, 0.6872], ["La", 0.6324, 0.9441, 0.545], ["O", 0.4248, 0.4523, 0.5151], ["O", 0.6904, 0.2976, 0.3439], ["O", 0.4906, 0.7005, 0.8545], ["O", 0.4976, 0.397, 0.3854], ["O", 0.7498, 0.3304, 0.8613], ["Nb", 0.2716, 0.2402, 0.5042], ["O", 0.8309, 0.9068, 0.5667], ["O", 0.8474, 0.4206, 0.5826], ["La", 0.2415, 0.2827, 0.3482], ["O", 0.7054, 0.6206, 0.683], ["O", 0.2673, 0.5672, 0.7641], ["O", 0.9144, 0.193, 0.6382], ["La", 0.3217, 0.5374, 0.579], ["O", 0.0038, 0.875, 0.2688], ["La", 0.4979, 0.5718, 0.7367], ["O", 0.2591, 0.7883, 0.669], ["O", 0.0961, 0.3898, 0.5305], ["La", 0.0415, 0.0584, 0.6139], ["O", 0.5911, 0.7826, 0.3824], ["Nb", 0.1741, 0.5753, 0.3597], ["O", 0.7282, 0.7289, 0.7916], ["La", 0.2593, 0.4833, 0.8508], ["O", 0.8293, 0.1907, 0.5291], ["O", 0.3258, 0.8808, 0.563], ["O", 0.0575, 0.6759, 0.7816], ["O", 0.5663, 0.9949, 0.3465], ["La", 0.205, 0.0361, 0.8661], ["O", 0.2177, 0.6789, 0.8786], ["O", 0.5719, 0.7301, 0.6076], ["Nb", 0.2802, 0.7888, 0.4885], ["O", 0.3209, 0.6487, 0.2231], ["Nb", 0.3768, 0.2881, 0.65], ["O", 0.0231, 0.6173, 0.3708], ["O", 0.2745, 0.894, 0.4312], ["La", 0.9448, 0.3434, 0.4506], ["O", 0.9903, 0.8137, 0.883], ["O", 0.5519, 0.8078, 0.7487], ["La", 0.8923, 0.8402, 0.4792], ["La", 0.0339, 0.4534, 0.7265], ["O", 0.183, 0.2026, 0.6911], ["La", 0.5182, 0.777, 0.2985], ["O", 0.4456, 0.2457, 0.8694], ["O", 0.9727, 0.1974, 0.7593], ["La", 0.7191, 0.0455, 0.7039], ["O", 0.7306, 0.9031, 0.4679], ["O", 0.1163, 0.0119, 0.7766], ["O", 0.6764, 0.0322, 0.8053], ["O", 0.3369, 0.5426, 0.3416], ["La", 0.1521, 0.8655, 0.3428], ["O", 0.4156, 0.2083, 0.488], ["O", 0.3159, 0.3551, 0.7841], ["Nb", 0.8987, 0.9272, 0.3084], ["La", 0.553, 0.187, 0.7907], ["O", 0.8205, 0.9061, 0.6772], ["La", 0.3222, 0.8047, 0.7679], ["O", 0.1105, 0.0591, 0.5163], ["O", 0.5262, 0.3312, 0.6035], ["O", 0.096, 0.6783, 0.5079], ["O", 0.1016, 0.4848, 0.6293], ["O", 0.2369, 0.6165, 0.4307], ["O", 0.8268, 0.1327, 0.3977], ["O", 0.8876, 0.414, 0.2547], ["O", 0.7608, 0.3827, 0.4497], ["La", 0.4939, 0.1668, 0.398], ["O", 0.762, 0.2834, 0.7315], ["Nb", 0.9485, 0.3225, 0.5825], ["O", 0.2603, 0.7326, 0.3089], ["Nb", 0.385, 0.9653, 0.6408], ["O", 0.2173, 0.2971, 0.4409], ["Nb", 0.7491, 0.7541, 0.6213], ["La", 0.0474, 0.6752, 0.6035], ["O", 0.4917, 0.3164, 0.713], ["O", 0.2926, 0.1033, 0.3476], ["O", 0.5784, 0.0339, 0.6235], ["Nb", 0.6537, 0.9698, 0.4106], ["O", 0.3582, 0.9849, 0.8277], ["H", 0.3205, 0.7015, 0.192], ["H", 0.7338, 0.6679, 0.2663], ["H", 0.2708, 0.6714, 0.2523], ["H", 0.9644, 0.4945, 0.238], ["H", 0.2963, 0.7667, 0.89], ["H", 0.9141, 0.835, 0.8806], ["H", 0.6774, 0.3136, 0.8875], ["H", 0.4652, 0.3404, 0.8756]]}, "definitions": "The barrier for holes is the channel's valence edge less the insulator's, and that for electrons is the insulator's conduction edge less the channel's. By our own rule, the glass's valence edge passes over one filled level for every 20 anions, which in oxides usually puts it 0.2 to 0.7 eV under the highest, and with nitrogen can put it further. Its conduction edge passes over up to as many empty levels that are spread over fewer than ten atoms.", "run_times": ["r²SCAN and HSE06 on the channel in our DFT code, 2 runs (3 to 12 atoms): 8 to 30 s each on 16 vCPUs (AMD EPYC, Intel Xeon).", "melt, quench and vibrations of the glass with PET-MAD, 6 runs (95 atoms): 1,487 to 1,831 s each on 4 vCPUs (AMD EPYC, Intel Xeon).", "r²SCAN relaxation of the glass in our DFT code, 6 runs (95 atoms): 283 to 873 s each on 16 vCPUs (AMD EPYC, Intel Xeon).", "levels of the glass in our DFT code, once with HSE06 and twice with dielectric-dependent PBE0, 6 runs (95 atoms): 254 to 528 s each on 16 vCPUs (AMD EPYC, Intel Xeon).", "melt and quench of the film with PET-MAD, 16 runs (113 atoms): 694 to 1,954 s each on 4 vCPUs (AMD EPYC, Intel Xeon).", "relaxation of the sheet on the film with PET-MAD and D3, 16 runs (149 atoms): 241 to 1,990 s each on 4 vCPUs (AMD EPYC, Intel Xeon).", "r²SCAN+rVV10 relaxation of the stack in our DFT code, 16 runs (149 atoms): 72 to 165 s each on 16 vCPUs (AMD EPYC)."]}